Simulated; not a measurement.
{"material": "monolayer WS₂ on VS₂", "family": "contacts to monolayer semiconductors", "design": {"channel": "WS2", "contact": "VS2", "face": null}, "system": "monolayer WS₂ on VS₂", "channel": "WS₂", "contact": "VS₂", "contact_structure": "1T", "contact_face": "(0001)", "method": "One unstrained sheet on a slab of the contact, relaxed in r²SCAN+rVV10 by our DFT code, with 0.1 eV of Gaussian smearing, from a structure that the learned potential PET-MAD had chosen and relaxed. The free sheet's HSE06 band edges, with spin–orbit shifts from r²SCAN in VASP, are placed by the electrostatic potential at the sheet's innermost atoms. The values are the cells' weighted mean.", "check_against_measurements": {"summary": "Against published spectra of 18 monolayers on clean conductors (such as those of Bruix et al.), hole barriers were 0.20 eV off (root mean square, and 0.64 at worst), and the change from one channel to another 0.13 eV off, while three monolayer transistors' electron barriers (Xing et al. and Liu et al.) were 0.16 to 0.63 eV under the calculated ones. The change from one contact to another is much less sure: in those spectra it was 0.23 eV off, no better than predicting no change (0.20), and in devices, mostly of thicker flakes that were calculated as one sheet, it was 0.34 eV off against 0.42, a gain that rests on one laboratory's series, with only 5 of 14 large calculated changes measured at half their size or more. One more measured contact gave no result, as its relaxation didn't settle. A later comparison, with one spectrum each of MoSSe, WSSe, PtTe₂, phosphorene, arsenene and PbI₂ (such as that of Sakano et al.), was worse: their hole barriers were 0.38 eV off (0.73 for phosphorene), and a change of channel 0.41 eV, against 0.73 for predicting none. Beyond those, only the dichalcogenides of Mo and W, PtSe₂, InSe and GaSe were compared. The other properties, the metallic compounds and most of the other contacts weren't.", "properties": {"electron barrier": {"bar": "missed, with an error of 0.23 eV in a change of contact in spectra, against 0.20 for predicting no change, though it met the bar in devices and, over all the spectra, for a change of channel", "least_change_taken_as_resolved": "0.45 eV"}, "hole barrier": {"bar": "missed, with an error of 0.23 eV in a change of contact in spectra, against 0.20 for predicting no change, though it met the bar in devices and, over all the spectra, for a change of channel", "least_change_taken_as_resolved": "0.45 eV"}}, "failed": {"a barrier's change between two contacts, against spectra": "an error in a change of 0.23 eV, against a bar of 0.40 and 0.20 for predicting no change, though it beat that against devices"}}, "limits": "This is an ideal, clean and static contact to an undoped sheet, unlike a metal that is evaporated straight onto one. The free sheet's edges are moved rigidly, which leaves out the contact's screening of the gap and the mixing of their states. Barriers read from transistors can be far lower. Only Fe, Co and Ni have spin, and no charge density wave is looked for. The sheet can shift one thin slab's work function by up to about 0.3 eV.", "definitions": "The electron barrier is the sheet's conduction edge less the Fermi level, and the hole barrier the Fermi level less its valence edge. The spacing is between the two facing planes of atoms. The work of separation parts the two without letting either relax.", "free_sheet": {"lattice_A": [3.17, 3.17], "ionisation_energy_eV": 5.89, "electron_affinity_eV": 3.823}, "values": {"electron_barrier_eV": 1.608, "hole_barrier_eV": 0.459, "work_function_of_slab_underside_eV": 5.634, "vacuum_level_change_on_adding_sheet_eV": -0.197, "rigid_work_of_separation_J_per_m2": 0.317, "spacing_between_outer_planes_A": 3.299}, "cells": [{"contact_thickness": "2 layers", "contact_strains": [0.0375, -0.0446], "area_A2": 121.8, "weight": 1, "values": {"electron_barrier_eV": 1.608, "hole_barrier_eV": 0.459, "work_function_of_slab_underside_eV": 5.634, "vacuum_level_change_on_adding_sheet_eV": -0.197, "rigid_work_of_separation_J_per_m2": 0.317, "spacing_between_outer_planes_A": 3.299}, "largest_force_eV_per_A": 0.036, "structure_from_learned_potential": {"cell_A": [[-9.509, -5.49, 0.0], [3.17, -10.98, 0.0], [0.0, 0.0, 29.487]], "symbols": ["W", "S", "S", "W", "S", "S", "W", "S", "S", "W", "S", "S", "W", "S", "S", "W", "S", "S", "W", "S", "S", "W", "S", "S", "W", "S", "S", "W", "S", "S", "W", "S", "S", "W", "S", "S", "W", "S", "S", "W", "S", "S", "S", "S", "S", "S", "S", "S", "S", "S", "S", "S", "S", "S", "S", "S", "V", "V", "V", "V", "V", "V", "V", "V", "V", "V", "V", "V", "V", "V", "S", "S", "S", "S", "S", "S", "S", "S", "S", "S", "S", "S", "S", "S", "S", "S", "S", "S", "S", "S", "S", "S", "S", "S", "S", "S", "S", "S", "V", "V", "V", "V", "V", "V", "V", "V", "V", "V", "V", "V", "V", "V", "S", "S", "S", "S", "S", "S", "S", "S", "S", "S", "S", "S", "S", "S"], "positions_A": [[-10.082, -21.816, 20.922], [-10.082, -19.985, 22.486], [-10.076, -19.98, 19.366], [-11.664, -19.068, 20.92], [-11.666, -17.237, 22.48], [-11.655, -17.238, 19.356], [-13.249, -16.326, 20.912], [-13.252, -14.498, 22.476], [-13.246, -14.496, 19.348], [-8.492, -19.073, 20.928], [-8.491, -17.24, 22.487], [-8.484, -17.245, 19.364], [-10.076, -16.327, 20.921], [-10.08, -14.497, 22.483], [-10.077, -14.498, 19.358], [-11.666, -13.584, 20.918], [-11.668, -11.756, 22.485], [-11.669, -11.751, 19.362], [-5.321, -19.076, 20.92], [-5.319, -17.244, 22.481], [-5.318, -17.247, 19.355], [-6.904, -16.33, 20.922], [-6.905, -14.498, 22.482], [-6.907, -14.503, 19.355], [-8.493, -13.588, 20.921], [-8.491, -11.756, 22.483], [-8.5, -11.763, 19.359], [-10.081, -10.844, 20.926], [-10.074, -9.01, 22.488], [-10.078, -9.015, 19.37], [-3.739, -16.327, 20.916], [-3.74, -14.495, 22.479], [-3.736, -14.493, 19.353], [-5.324, -13.583, 20.916], [-5.323, -11.752, 22.475], [-5.324, -11.757, 19.349], [-6.91, -10.843, 20.915], [-6.906, -9.011, 22.477], [-6.909, -9.016, 19.352], [-5.326, -8.094, 20.911], [-5.327, -6.265, 22.479], [-5.324, -6.258, 19.352], [1.573, -5.608, 15.988], [0.892, -8.757, 16.0], [0.202, -11.905, 15.983], [-0.023, -0.131, 15.995], [-0.698, -3.264, 15.969], [-1.361, -6.403, 15.982], [-2.052, -9.548, 15.996], [-2.734, -12.69, 15.993], [-3.63, -4.063, 15.974], [-4.306, -7.191, 15.992], [-4.996, -10.321, 15.998], [-5.675, -13.462, 16.004], [-6.578, -4.843, 15.998], [-7.263, -7.965, 15.99], [-0.159, -5.067, 14.519], [-0.838, -8.214, 14.536], [-1.53, -11.35, 14.531], [1.42, -10.558, 14.536], [-2.433, -2.718, 14.514], [-3.101, -5.861, 14.522], [-3.784, -8.994, 14.536], [-4.472, -12.127, 14.54], [-5.378, -3.506, 14.53], [-6.044, -6.633, 14.535], [-6.727, -9.765, 14.531], [2.103, -7.419, 14.54], [-5.145, -15.26, 14.543], [0.518, -1.92, 14.525], [0.371, -6.87, 13.078], [-0.314, -10.006, 13.08], [-1.0, -13.142, 13.07], [-1.22, -1.371, 13.072], [-1.896, -4.517, 13.064], [-2.572, -7.657, 13.076], [-3.26, -10.79, 13.079], [-3.941, -13.925, 13.081], [-4.841, -5.3, 13.073], [-5.516, -8.431, 13.078], [-6.199, -11.57, 13.081], [2.629, -9.217, 13.085], [-7.782, -6.075, 13.079], [1.05, -3.723, 13.07], [1.585, -5.49, 9.917], [0.906, -8.627, 9.917], [0.226, -11.764, 9.917], [0.0, 0.0, 9.917], [-0.679, -3.137, 9.917], [-1.358, -6.274, 9.917], [-2.038, -9.411, 9.917], [-2.717, -12.548, 9.917], [-3.622, -3.921, 9.917], [-4.302, -7.058, 9.917], [-4.981, -10.195, 9.917], [-5.66, -13.332, 9.917], [-6.566, -4.706, 9.917], [-7.245, -7.843, 9.917], [-0.151, -4.967, 8.461], [-0.83, -8.104, 8.461], [-1.509, -11.241, 8.461], [1.434, -10.457, 8.461], [-2.415, -2.614, 8.461], [-3.094, -5.751, 8.461], [-3.773, -8.888, 8.461], [-4.452, -12.025, 8.461], [-5.358, -3.398, 8.461], [-6.037, -6.536, 8.461], [-6.716, -9.672, 8.461], [2.113, -7.32, 8.461], [-5.132, -15.162, 8.461], [0.528, -1.83, 8.461], [0.377, -6.797, 7.0], [-0.302, -9.934, 7.0], [-0.981, -13.071, 7.0], [-1.207, -1.307, 7.0], [-1.887, -4.444, 7.0], [-2.566, -7.581, 7.0], [-3.245, -10.718, 7.0], [-3.924, -13.855, 7.0], [-4.83, -5.228, 7.0], [-5.509, -8.365, 7.0], [-6.188, -11.502, 7.0], [2.641, -9.15, 7.0], [-7.773, -6.013, 7.0], [1.056, -3.66, 7.0]]}, "structure_after_dft": {"cell_A": [[-9.509, -5.49, 0.0], [3.17, -10.98, 0.0], [0.0, 0.0, 29.487]], "symbols": ["W", "S", "S", "W", "S", "S", "W", "S", "S", "W", "S", "S", "W", "S", "S", "W", "S", "S", "W", "S", "S", "W", "S", "S", "W", "S", "S", "W", "S", "S", "W", "S", "S", "W", "S", "S", "W", "S", "S", "W", "S", "S", "S", "S", "S", "S", "S", "S", "S", "S", "S", "S", "S", "S", "S", "S", "V", "V", "V", "V", "V", "V", "V", "V", "V", "V", "V", "V", "V", "V", "S", "S", "S", "S", "S", "S", "S", "S", "S", "S", "S", "S", "S", "S", "S", "S", "S", "S", "S", "S", "S", "S", "S", "S", "S", "S", "S", "S", "V", "V", "V", "V", "V", "V", "V", "V", "V", "V", "V", "V", "V", "V", "S", "S", "S", "S", "S", "S", "S", "S", "S", "S", "S", "S", "S", "S"], "positions_A": [[-10.008, -21.866, 20.811], [-10.008, -20.036, 22.375], [-10.0, -20.032, 19.254], [-11.59, -19.12, 20.806], [-11.591, -17.289, 22.365], [-11.582, -17.29, 19.24], [-13.174, -16.379, 20.797], [-13.176, -14.552, 22.362], [-13.174, -14.548, 19.235], [-8.416, -19.124, 20.817], [-8.417, -17.292, 22.375], [-8.408, -17.298, 19.25], [-10.001, -16.379, 20.806], [-10.008, -14.551, 22.37], [-10.003, -14.549, 19.244], [-11.592, -13.635, 20.804], [-11.595, -11.809, 22.375], [-11.596, -11.799, 19.253], [-5.245, -19.128, 20.813], [-5.244, -17.296, 22.374], [-5.244, -17.301, 19.249], [-6.829, -16.382, 20.811], [-6.831, -14.551, 22.371], [-6.835, -14.556, 19.244], [-8.419, -13.64, 20.81], [-8.416, -11.81, 22.375], [-8.427, -11.814, 19.252], [-10.006, -10.895, 20.818], [-10.0, -9.063, 22.38], [-10.0, -9.067, 19.263], [-3.664, -16.378, 20.806], [-3.665, -14.546, 22.368], [-3.665, -14.547, 19.24], [-5.25, -13.636, 20.803], [-5.247, -11.806, 22.363], [-5.253, -11.81, 19.236], [-6.835, -10.895, 20.805], [-6.828, -9.065, 22.369], [-6.836, -9.068, 19.242], [-5.25, -8.145, 20.8], [-5.252, -6.318, 22.369], [-5.252, -6.309, 19.242], [1.504, -5.646, 15.896], [0.955, -8.86, 15.97], [0.155, -11.9, 15.919], [0.022, -0.187, 15.99], [-0.79, -3.234, 15.955], [-1.309, -6.463, 15.926], [-2.009, -9.603, 15.954], [-2.828, -12.717, 15.966], [-3.673, -4.108, 15.903], [-4.215, -7.259, 15.982], [-5.056, -10.295, 15.938], [-5.681, -13.509, 15.953], [-6.537, -4.938, 15.975], [-7.265, -7.961, 15.935], [-0.318, -4.906, 14.543], [-0.605, -8.444, 14.409], [-1.739, -11.43, 14.504], [1.613, -10.664, 14.48], [-2.69, -2.64, 14.531], [-2.938, -6.013, 14.46], [-3.637, -9.027, 14.486], [-4.685, -12.002, 14.569], [-5.462, -3.513, 14.503], [-5.775, -6.728, 14.462], [-7.002, -9.687, 14.548], [2.164, -7.593, 14.457], [-4.966, -15.492, 14.443], [0.424, -1.936, 14.487], [0.401, -6.934, 13.085], [-0.286, -10.134, 13.043], [-1.084, -13.162, 13.001], [-1.254, -1.428, 13.024], [-1.928, -4.53, 13.021], [-2.486, -7.749, 13.016], [-3.328, -10.837, 13.025], [-3.956, -13.994, 13.053], [-4.765, -5.359, 13.044], [-5.511, -8.503, 13.089], [-6.261, -11.584, 13.044], [2.705, -9.317, 13.027], [-7.72, -6.186, 13.04], [0.97, -3.73, 13.003], [1.585, -5.49, 10.053], [0.906, -8.627, 10.053], [0.226, -11.764, 10.053], [0.0, 0.0, 10.053], [-0.679, -3.137, 10.053], [-1.358, -6.274, 10.053], [-2.038, -9.411, 10.053], [-2.717, -12.548, 10.053], [-3.622, -3.921, 10.053], [-4.302, -7.058, 10.053], [-4.981, -10.195, 10.053], [-5.66, -13.332, 10.053], [-6.566, -4.706, 10.053], [-7.245, -7.843, 10.053], [-0.151, -4.967, 8.603], [-0.83, -8.104, 8.603], [-1.509, -11.241, 8.603], [1.434, -10.457, 8.603], [-2.415, -2.614, 8.603], [-3.094, -5.751, 8.603], [-3.773, -8.888, 8.603], [-4.452, -12.025, 8.603], [-5.358, -3.398, 8.603], [-6.037, -6.536, 8.603], [-6.716, -9.672, 8.603], [2.113, -7.32, 8.603], [-5.132, -15.162, 8.603], [0.528, -1.83, 8.603], [0.377, -6.797, 7.141], [-0.302, -9.934, 7.141], [-0.981, -13.071, 7.141], [-1.207, -1.307, 7.141], [-1.887, -4.444, 7.141], [-2.566, -7.581, 7.141], [-3.245, -10.718, 7.141], [-3.924, -13.855, 7.141], [-4.83, -5.228, 7.141], [-5.509, -8.365, 7.141], [-6.188, -11.502, 7.141], [2.641, -9.15, 7.141], [-7.773, -6.013, 7.141], [1.056, -3.66, 7.141]]}}], "notes_on_the_results": {"notes": ["the contact's top layer has distorted, by up to 0.32 Å, as in a charge density wave that fits this cell or by the sheet's pull, while the slab's bottom was held flat, so the barriers and the step in the vacuum level include any change that this makes in the contact"]}, "run_times": ["starting structure from the learned potential PET-MAD (126 atoms): 60 s on 16 vCPUs (AMD EPYC).", "r²SCAN+rVV10 relaxation in our DFT code (126 atoms): 2,009 s on 60 vCPUs (AMD EPYC).", "r²SCAN+rVV10 single point in our DFT code (126 atoms): 460 s on 60 vCPUs (AMD EPYC).", "r²SCAN+rVV10 single points on the whole and its two parts in our DFT code (126 atoms): 273 s on 60 vCPUs (AMD EPYC)."]}